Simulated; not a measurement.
{"formula": "Ba2NiTe3O12", "space_group": "R-3m", "property": "refractive index and optical absorption", "method": {"name": "r²SCAN+U by independent particles, moved to HSE06's gap, without excitons, local fields, phonons or spin–orbit coupling", "program": "dft", "known_error": "We have no test on magnets, and in our tests on 54 other crystals with direct gaps over 1.2 eV, it missed the refractive index measured below the gap by 3% on average."}, "notes": ["In a magnet one shift for all transitions is crude, and those within an ion's own shell, which colour many such crystals, are missing. If p, d or f levels of Te form a band edge, spin–orbit coupling mixes them, which can brighten a weak or forbidden transition, though not one that parity forbids, and can shrink the spread between polarisations.", "The onsets share the error of HSE06's gap. In our tests on 44 magnetic insulators of 3d metals, HSE06 missed the measured gap, mostly an edge of absorption, by 0.7 eV on average, and was usually too wide.", "The remaining notes are on the crystal's structure and ground state.", "In our tests on oxides of divalent Mn or Ni, the gap in r²SCAN with a U was mostly too narrow, by up to 1.8 eV.", "r²SCAN+U can choose the wrong magnetic order, or give one to a crystal that really has none."], "caution": "Some of these results are doubtful; see the notes after them.", "structure": {"cell": {"a": 7.278, "c": 16.966}, "sites": [["Ba", "6c", 0, 0, 0.356], ["Ni", "3a", 0, 0, 0], ["Te", "9d", 0.5, 0, 0.5], ["O", "18h", 0.1315, 0.8685, 0.1904], ["O", "18h", 0.1406, 0.8594, 0.9409]], "relaxed_in": "r²SCAN+U (U = 2.4 eV on Ni)", "starting_structure": "a calculated one from the Alexandria database"}, "values": {"refractive_index_at_long_wavelengths": 1.92, "electronic_permittivity": 3.67, "refractive_index_at_589_nm": 1.96, "refractive_index_at_589_nm_by_polarisation": {"across c": 1.94, "along c": 2.01}, "birefringence_at_long_wavelengths": 0.063, "birefringence_at_589_nm": 0.071, "abbe_number": 27, "onset_of_direct_absorption_at_1_per_μm_eV": 3.61, "onset_above_band_gap_eV": 0.76, "onset_of_direct_absorption_at_10_per_μm_eV": 4.45, "direct_absorption_at_589_nm_per_μm": 0, "efficiency_of_an_ideal_solar_cell_0.5_μm_thick_by_direct_absorption_percent": 1.5}, "ground_state": {"method": "r²SCAN+U", "program": "dft", "energy_above_hull_meV_per_atom": 52, "magnetic_order": "antiferromagnetic", "kind_of_order_is_decided_in_this_method": false}, "notes_on_the_results": {"notes": ["Every transition is moved up by 0.92 eV, which makes the least direct gap 2.85 eV, as in HSE06. That is also its band gap.", "The transition across r²SCAN+U's least direct gap is forbidden or nearly so: its Kane energy 2|p|²/m is under 0.01 eV. The first transition at that point whose mean Kane energy is 1 eV or more lies 1.37 eV higher.", "Direct absorption that is under 1 per μm, but can still matter in a thick piece, begins at the least direct gap of 2.85 eV.", "Some polarisation reaches 1 per μm at 3.55 eV, and at 3.66 eV all of them do, a spread of 0.12 eV. By axis, it is first reached at 3.64 eV across c and 3.56 eV along c.", "Sunlight (AM1.5G) offers 2.7 mA/cm² above the band gap of 2.85 eV, of which a film 500 nm thick on a mirror, with no reflection at its front, absorbs 0.6. With only the radiative loss of a perfect absorber with that gap, a film's efficiency would be 1.5%.", "The order of its spins splits polarisations that the given structure makes alike, so the spread of the onsets is unsure, and the birefringence may owe something to that order.", "The remaining notes are on the crystal's structure and ground state.", "The magnetic order is undecided, since the lowest states are too close to rank with confidence. The spins lie 7.0 Å or more apart and hardly couple, so they would be paramagnetic at all but the lowest temperatures.", "The gap depends on the order: in r²SCAN+U and on the same k-points, another state, with a net moment of 2.0 μB per formula unit, has a gap that is 0.10 eV narrower."]}, "run_times": {"this_property": ["HSE06 single point with band energies (36 atoms, 15 k-points, bands at 5 k-points, spin-polarised): 83 s on 16 vCPUs (AMD EPYC).", "r²SCAN+U single point with independent-particle optics, 2 runs (36 atoms, 108 k-points, spin-polarised): 79 s (1 k-point for the optics, 82 empty bands) and 3.3 h (140 empty bands) on 16 vCPUs (AMD EPYC).", "Together these used 53 vCPU-hours."]}}